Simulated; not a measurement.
{"material": "amorphous SiO₂/largely crystalline HfO₂ with an oxide layer of 75% Ge and 25% Ti", "family": "dipole layers between amorphous silica and largely crystalline hafnia", "design": {"dopant": "Ge", "codopant": "Ti", "share": 25}, "added_cations_1e14_per_cm2": {"Ge": 5.44, "Ti": 1.81}, "method": "Learned potentials made this structure. NEP89 quenched the two films, and PET-MAD relaxed them, and then, with every mass set to 25 u, melted the middle of the stack at 5000 K, held it at 3200 K for 4.5 ps, cooled it to 1400 K in 9 ps and then to 100 K, and relaxed it. r²SCAN at 500 eV (PAW, Γ point, dipole correction) then relaxed it for up to 12 steps, towards 0.12 eV/Å. Atoms tagged 0 stayed where the potentials put them, and those tagged 2 moved as one body. The undoped stacks' and crystalline oxides' values were calculated beforehand in the DFT code, with the same PAW files. A threshold shift is the vacuum step of a blank, which is the same stack with a layer of HfO₂, less this stack's.", "check_against_measurements": "This method missed its check: for six elements, differences between mean shifts were 0.32 V off, where 0.25 was allowed and predicting no change gives 0.44. That supports a large change's direction, and not its size. The other quantities are unchecked. No measured shift was compared for Ge. Measured with Ti alone, in other stacks: about +0.25 V for 1 nm of its oxide (Maeng et al., Applied Physics Letters 96, 082905, 2010).", "limits": "There is no silicon channel, gate metal or fixed charge, and the layer was put at the interface by hand. The potentials have no explicit long-range electrostatics. PET-MAD's energies favour large dipoles more than r²SCAN's do, so it probably exaggerates differences between layers. The slab's free faces can set its gap. The melt's height is fixed by an assumed volume for each oxide, which the added thickness mostly repeats.", "note": "This is one small glass. Its step scatters from glass to glass by 0.6 to 1.2 V, depending on the layer, so only the mean of many is a prediction. A state's shares are as the DFT code divides it among the atoms, and another division would give other shares.", "zero_of_the_shifts": "The blank only adds HfO₂ to HfO₂, which should shift nothing, yet its vacuum step lies 0.26 ± 0.05 V from that of the stack with no layer, for an unknown cause. So the zero of these shifts is unsure by about that much, and those from the blank were mostly more negative than the measured ones. This layer's mean shift is negative from the blank and positive from the stack with no layer, so the calculation doesn't show which way it moves a threshold.", "threshold_shift_of_all_cells_V": {"mean": -0.03, "standard_error": 0.064, "cells": 124, "mean_from_the_stack_with_no_layer": 0.237}, "r2SCAN": {"vacuum_step_hafnia_less_silica_eV": -1.63, "slab_gap_eV": 3.043, "highest_filled_state_shares": {"Si": 0.0, "O": 0.96, "Hf": 0.04, "Ge": 0.0, "Ti": 0.0}, "lowest_empty_state_shares": {"Si": 0.0, "O": 0.25, "Hf": 0.03, "Ge": 0.04, "Ti": 0.68}, "threshold_shift_V": -0.302, "largest_force_left_eV_per_angstrom": 0.517, "dopants": {"Ge": {"effective_coordination_number": 4.2, "oxygen_bond_angstrom": 1.794, "share_of_its_oxygens_on_Si": 0.48, "share_of_its_oxygens_on_Hf": 0.52}, "Ti": {"effective_coordination_number": 3.71, "oxygen_bond_angstrom": 1.845, "share_of_its_oxygens_on_Si": 0.11, "share_of_its_oxygens_on_Hf": 0.78}}, "Si_O_Si_bridges": 42, "oxygens_on_one_Si": 12, "O_O_bonds": 0}, "structure_from_the_learned_potentials": {"cell_angstrom": [10.5, 10.5, 29.0], "elements": "Si O O O O Si Si O O O Si O Si O O Si Si O Si Si O O O O O O O Si O O Si O O O O O O O Si O Si Si O O Si O Si O O O O Si O O O O Si O O O Si O O Si O O Si O O Si Si Si O Hf Hf O O O O O O O O Hf O Hf O O O O O Hf O Hf O Hf O O O O O Hf Hf O O Hf Hf O O O O O Hf Hf O O O O Hf Hf O O O O Hf Hf O O O O Hf Hf O O Hf Hf O Hf Hf O O O Hf O O Ge O Ti O O Ge O O O O Ge O O Ge O Ge Ge O O O O O Ti", "tags": "000001011011011100101010101100101100001101100101011011011110000110100100221222121111112221212121122121112212111222111122122112111222222112212211111111111111111111111111", "positions_angstrom": [[2.89, 8.423, 5.861], [7.888, 6.806, 6.209], [8.286, 2.009, 7.187], [9.665, 8.575, 5.713], [4.387, 8.602, 5.286], [0.122, 1.883, 12.814], [6.776, 9.222, 8.742], [4.286, 3.948, 9.452], [2.655, 6.999, 12.506], [8.072, 8.752, 7.878], [8.788, 10.018, 14.027], [8.953, 4.627, 10.907], [1.938, 3.24, 6.928], [7.013, 0.09, 9.527], [2.207, 6.724, 16.614], [8.551, 5.866, 9.944], [1.843, 8.073, 8.402], [3.144, 2.26, 6.448], [9.632, 8.588, 11.43], [1.388, 6.0, 6.403], [8.436, 1.705, 10.712], [4.971, 0.527, 5.696], [4.033, 0.688, 13.049], [1.742, 9.541, 5.504], [6.932, 5.884, 9.935], [8.966, 5.626, 8.397], [9.18, 7.256, 10.61], [8.652, 4.287, 12.475], [0.643, 9.047, 7.861], [0.4, 2.81, 6.624], [9.785, 0.937, 10.194], [2.182, 4.626, 6.165], [6.62, 7.268, 12.07], [7.158, 3.765, 12.821], [7.006, 9.18, 5.451], [5.868, 2.868, 6.14], [1.496, 6.551, 7.934], [10.315, 5.756, 6.105], [6.078, 7.145, 13.564], [6.092, 8.28, 9.801], [8.16, 8.385, 6.284], [6.952, 1.037, 10.829], [6.654, 0.29, 12.222], [10.125, 0.452, 6.233], [8.85, 5.644, 6.774], [2.219, 5.221, 10.542], [0.329, 9.528, 6.323], [2.24, 7.885, 9.963], [4.987, 1.571, 8.199], [0.369, 1.41, 11.282], [2.116, 9.188, 14.466], [9.874, 1.693, 7.205], [2.715, 2.597, 10.993], [5.457, 5.708, 13.804], [2.157, 7.042, 5.426], [8.808, 8.818, 12.874], [5.969, 6.945, 10.639], [4.433, 6.531, 10.7], [9.527, 9.833, 10.409], [5.635, 9.435, 7.616], [4.702, 1.822, 6.607], [6.578, 3.609, 8.502], [3.113, 8.473, 7.478], [2.846, 6.675, 10.917], [1.614, 1.984, 13.455], [1.97, 3.516, 8.513], [2.744, 3.812, 9.911], [10.328, 1.296, 8.69], [8.047, 4.34, 6.31], [5.384, 2.809, 9.211], [7.188, 3.207, 7.032], [5.518, 9.542, 6.002], [3.494, 2.103, 21.887], [10.493, 0.633, 23.28], [2.081, 2.602, 17.42], [6.989, 2.102, 21.891], [5.238, 4.59, 23.657], [5.244, 7.031, 23.708], [5.268, 9.168, 19.843], [5.245, 9.84, 23.653], [5.104, 7.272, 16.512], [8.43, 8.377, 19.878], [10.458, 8.546, 17.857], [3.445, 10.078, 19.534], [9.049, 0.465, 18.614], [1.724, 7.586, 18.375], [10.49, 4.631, 21.7], [10.488, 7.354, 21.894], [10.498, 9.882, 21.696], [6.196, 0.661, 18.043], [1.746, 9.837, 23.651], [2.868, 10.28, 15.936], [3.49, 4.631, 21.701], [3.571, 4.534, 19.674], [10.491, 2.105, 21.894], [8.733, 7.101, 18.274], [1.993, 8.773, 20.0], [3.491, 7.352, 21.897], [8.739, 4.59, 23.655], [8.389, 3.085, 19.806], [6.996, 7.35, 21.888], [5.262, 5.42, 17.118], [6.154, 8.777, 15.919], [8.822, 5.634, 19.723], [1.745, 1.778, 23.703], [3.494, 0.632, 23.278], [6.275, 2.124, 16.647], [8.737, 7.035, 23.714], [7.26, 10.241, 14.604], [6.296, 3.604, 17.948], [0.151, 6.087, 18.042], [3.497, 9.877, 21.696], [6.992, 5.884, 23.284], [8.74, 3.22, 22.182], [5.228, 3.457, 20.18], [5.269, 8.456, 14.01], [1.789, 3.477, 20.062], [1.991, 5.989, 19.626], [6.99, 0.635, 23.282], [8.741, 8.47, 22.179], [3.03, 9.196, 17.664], [1.739, 4.587, 23.656], [8.745, 9.843, 23.647], [5.027, 5.809, 19.148], [6.896, 4.66, 19.549], [1.741, 8.468, 22.179], [0.047, 3.071, 18.281], [1.163, 4.113, 16.135], [3.477, 4.084, 17.693], [5.239, 1.783, 23.71], [5.24, 3.222, 22.182], [5.244, 8.468, 22.18], [1.735, 7.029, 23.709], [6.992, 9.88, 21.699], [10.486, 5.883, 23.285], [7.094, 9.822, 19.297], [2.889, 1.292, 18.783], [1.742, 3.22, 22.18], [3.488, 5.882, 23.287], [4.939, 10.396, 15.571], [8.739, 1.783, 23.709], [6.992, 4.628, 21.7], [0.245, 4.756, 19.61], [7.54, 8.781, 17.498], [0.632, 8.592, 12.019], [9.058, 6.841, 14.502], [8.257, 2.182, 16.776], [9.93, 10.077, 17.088], [3.086, 1.734, 16.003], [7.371, 7.42, 14.665], [1.524, 7.988, 13.384], [7.137, 5.965, 17.854], [9.651, 0.78, 13.543], [8.849, 5.7, 13.245], [5.808, 2.16, 10.623], [5.689, 0.467, 13.743], [0.416, 6.941, 14.353], [0.913, 0.494, 16.798], [3.185, 2.196, 12.654], [9.827, 3.281, 12.952], [5.708, 3.899, 13.875], [8.998, 2.233, 18.379], [4.15, 3.565, 13.119], [5.667, 4.037, 15.662], [9.299, 6.331, 16.131], [9.48, 9.412, 15.374], [6.06, 2.04, 14.496], [0.752, 5.786, 16.153]]}, "structure_after_r2SCAN": {"cell_angstrom": [10.5, 10.5, 29.0], "elements": "Si O O O O Si Si O O O Si O Si O O Si Si O Si Si O O O O O O O Si O O Si O O O O O O O Si O Si Si O O Si O Si O O O O Si O O O O Si O O O Si O O Si O O Si O O Si Si Si O Hf Hf O O O O O O O O Hf O Hf O O O O O Hf O Hf O Hf O O O O O Hf Hf O O Hf Hf O O O O O Hf Hf O O O O Hf Hf O O O O Hf Hf O O O O Hf Hf O O Hf Hf O Hf Hf O O O Hf O O Ge O Ti O O Ge O O O O Ge O O Ge O Ge Ge O O O O O Ti", "tags": "000001011011011100101010101100101100001101100101011011011110000110100100221222121111112221212121122121112212111222111122122112111222222112212211111111111111111111111111", "positions_angstrom": [[2.89, 8.423, 5.861], [7.888, 6.806, 6.209], [8.286, 2.009, 7.187], [9.665, 8.575, 5.713], [4.387, 8.602, 5.286], [0.098, 1.98, 12.788], [6.776, 9.222, 8.742], [4.302, 3.944, 9.438], [2.864, 7.098, 12.384], [8.072, 8.752, 7.878], [8.901, 9.974, 13.879], [9.103, 4.666, 10.884], [1.938, 3.24, 6.928], [7.039, 0.147, 9.41], [2.453, 6.577, 16.194], [8.634, 5.892, 9.939], [1.843, 8.073, 8.402], [3.144, 2.26, 6.448], [9.746, 8.617, 11.327], [1.388, 6.0, 6.403], [8.413, 1.672, 10.745], [4.971, 0.527, 5.696], [3.981, 0.706, 12.823], [1.742, 9.541, 5.504], [7.016, 5.907, 9.98], [8.966, 5.626, 8.397], [9.324, 7.276, 10.527], [8.681, 4.435, 12.45], [0.643, 9.047, 7.861], [0.4, 2.81, 6.624], [9.784, 0.977, 10.186], [2.182, 4.626, 6.165], [6.376, 7.016, 12.176], [7.103, 4.052, 12.609], [7.006, 9.18, 5.451], [5.868, 2.868, 6.14], [1.496, 6.551, 7.934], [10.315, 5.756, 6.105], [6.081, 7.18, 13.712], [6.275, 8.336, 9.942], [8.16, 8.385, 6.284], [6.941, 0.977, 10.779], [6.614, 0.067, 12.077], [10.125, 0.452, 6.233], [8.85, 5.644, 6.774], [2.258, 5.253, 10.518], [0.329, 9.528, 6.323], [2.212, 7.917, 9.956], [4.987, 1.571, 8.199], [0.343, 1.532, 11.253], [2.35, 9.176, 14.394], [9.874, 1.693, 7.205], [2.737, 2.637, 10.98], [5.478, 5.778, 14.286], [2.157, 7.042, 5.426], [8.796, 8.82, 12.684], [5.988, 6.934, 10.635], [4.459, 6.585, 10.397], [9.597, 9.866, 10.337], [5.635, 9.435, 7.616], [4.702, 1.822, 6.607], [6.578, 3.609, 8.502], [3.113, 8.473, 7.478], [2.917, 6.704, 10.811], [1.574, 2.185, 13.387], [1.97, 3.516, 8.513], [2.759, 3.83, 9.893], [10.328, 1.296, 8.69], [8.047, 4.34, 6.31], [5.394, 2.798, 9.216], [7.188, 3.207, 7.032], [5.518, 9.542, 6.002], [3.861, 1.834, 21.461], [10.86, 0.364, 22.854], [2.384, 2.649, 16.991], [7.356, 1.834, 21.465], [5.606, 4.321, 23.23], [5.611, 6.762, 23.281], [5.609, 8.942, 19.462], [5.612, 9.571, 23.227], [5.437, 7.381, 16.497], [8.761, 8.097, 19.543], [10.736, 8.299, 17.569], [3.793, 9.815, 19.094], [9.325, 0.206, 18.502], [2.022, 7.358, 18.014], [10.857, 4.362, 21.274], [10.855, 7.085, 21.468], [10.866, 9.613, 21.269], [6.543, 0.101, 17.443], [2.113, 9.568, 23.225], [2.986, 10.319, 15.897], [3.858, 4.362, 21.275], [3.954, 4.381, 19.247], [10.858, 1.836, 21.467], [9.069, 6.804, 17.884], [2.327, 8.551, 19.626], [3.859, 7.083, 21.471], [9.106, 4.321, 23.229], [8.896, 2.847, 19.506], [7.363, 7.081, 21.462], [5.625, 5.435, 16.611], [6.379, 8.965, 15.956], [9.151, 5.358, 19.313], [2.113, 1.51, 23.277], [3.861, 0.364, 22.852], [6.786, 1.751, 16.132], [9.105, 6.766, 23.288], [7.492, 10.332, 14.619], [6.972, 2.994, 17.658], [0.483, 5.84, 17.674], [3.865, 9.608, 21.27], [7.359, 5.615, 22.858], [9.107, 2.951, 21.756], [5.55, 3.202, 19.738], [5.418, 8.663, 13.966], [2.198, 3.202, 19.546], [2.33, 5.755, 19.25], [7.358, 0.366, 22.856], [9.108, 8.201, 21.753], [3.366, 8.864, 17.358], [2.106, 4.318, 23.229], [9.113, 9.574, 23.221], [5.464, 5.559, 18.716], [7.247, 4.319, 19.078], [2.108, 8.199, 21.753], [0.363, 2.85, 17.85], [1.431, 4.025, 15.751], [3.882, 3.989, 17.241], [5.606, 1.514, 23.284], [5.608, 2.953, 21.756], [5.612, 8.199, 21.754], [2.102, 6.76, 23.283], [7.359, 9.611, 21.272], [10.854, 5.614, 22.859], [7.523, 9.571, 19.032], [3.263, 0.894, 17.949], [2.109, 2.952, 21.754], [3.856, 5.613, 22.861], [5.085, 10.579, 15.393], [9.107, 1.514, 23.283], [7.36, 4.359, 21.274], [0.569, 4.488, 19.204], [8.063, 8.6, 17.183], [0.714, 8.719, 11.995], [9.225, 7.112, 14.353], [8.798, 1.571, 16.392], [10.016, 9.77, 16.847], [3.028, 1.727, 15.47], [7.462, 7.512, 14.627], [1.706, 8.055, 13.269], [7.487, 5.631, 17.38], [9.772, 0.758, 13.507], [8.901, 5.852, 13.183], [5.812, 2.129, 10.627], [5.575, 0.286, 13.531], [0.607, 6.889, 14.047], [0.958, 0.177, 16.509], [3.166, 2.26, 12.649], [9.692, 3.298, 13.013], [5.808, 3.766, 13.751], [9.363, 1.937, 18.046], [4.157, 3.627, 13.166], [6.183, 3.758, 15.501], [9.559, 6.318, 15.869], [9.675, 9.019, 14.994], [6.208, 1.928, 14.017], [0.981, 5.695, 15.725]]}, "run_times": ["melt and quench of 2 cells with the learned potential PET-MAD, 64 runs (168 atoms): 2,478 to 6,967 s each on 4 vCPUs (AMD EPYC, Intel Xeon).", "r²SCAN relaxation, 127 runs (168 atoms): 91 to 1,007 s each on 16 vCPUs (AMD EPYC, Intel Xeon).", "HSE06 single point, 4 runs (168 atoms): 656 to 1,028 s each on 16 vCPUs (AMD EPYC, Intel Xeon)."]}